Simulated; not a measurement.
{"formula": "CaU(PO4)2", "space_group": "Pnma", "property": "orbital make-up of the electronic states", "method": {"name": "r²SCAN+U (U = 1 eV on uranium), with Löwdin's projections of the states", "program": "dft", "known_error": "We haven't tested it with a U on an f shell, and without a U another choice of orbitals often changes a share by 10 to 60% of itself, and typically moves a centre by 0.1 eV, or by 0.3 for an early metal's d and 0.7 for a metal's p."}, "notes": ["The DFT code projects the states on free atoms' orbitals, made orthogonal by Löwdin's method, and our own script averages over energy, so counts and shares are approximate.", "A shell's centre is the mean energy of the middle 80% of its filled states, over all its element's atoms, and its marks are the means around their 10% and 90% points. Its count includes its share of the bonds, so a formally empty shell has one too.", "What a shell has below the lowest energy that is counted, as in the 2s bands of N, O and F, is left out, so its count can be short.", "Energies are from the valence-band top, and states are counted down to −12 eV. A shell may have gaps between its marks, so its centre is a mean and needn't be a level. Weight in a distant band can pull a mark far out, and the centre too.", "The U lowers the filled states of the shell that it acts on and raises the empty ones, so these figures depend on its size.", "In reality the 5f states of U are much changed by spin–orbit coupling and by correlation, which are left out, so their figures are only a rough guide.", "The shares of the highest filled and the lowest empty state are means over any states that are degenerate with them. Those within 0.3 eV can differ, since a flatter band nearby can outweigh that state.", "The rest of the states lies in shells that aren't named, such as most elements' outer s, or in no orbital, as between the atoms. Most metals' empty p shells aren't projected on, so their neighbours' counts and shares take in part of that weight.", "The empty d shell of Ca is projected on for the shares, and not for the counts.", "The d shells of Ca and U are wide enough to take in part of the neighbours' states, so their weight in the filled states can be too high.", "The remaining notes are on the crystal's structure and ground state.", "The ground state's moments on uranium are the spins alone, without the orbital moments that spin–orbit coupling brings. The real moments on uranium, and their order, may be quite different, or they may vanish.", "In our tests on UO₂, CeO₂ and CeF₃, the gap in r²SCAN+U was about 1 to 3 eV too narrow (against the measured gaps in Chen and Kaltsoyannis, J. Phys. Chem. C 126, 11426, 2022; Lukens et al., Chemical Science, 2023; and Itoh et al., Journal of Luminescence, 2009).", "With spin–orbit coupling a gap in r²SCAN+U is usually too narrow, so it needn't be nearer the real one than the gap without.", "r²SCAN+U can choose the wrong magnetic order, or give one to a crystal that really has none."], "caution": "The crystal's structure or ground state is in some doubt; see the notes after the results.", "values": {"filled_shells": {"U 6d": {"electrons_per_atom": 1.4, "centre_eV": -5.23, "lower_mark_eV": -8.1, "upper_mark_eV": -2.7}, "U 5f": {"electrons_per_atom": 2.6, "centre_eV": -0.84, "lower_mark_eV": -4.6, "upper_mark_eV": 0.0}, "P 3p": {"electrons_per_atom": 1.0, "centre_eV": -6.45, "lower_mark_eV": -7.2, "upper_mark_eV": -4.6}, "O 2p": {"electrons_per_atom": 5.0, "centre_eV": -4.08, "lower_mark_eV": -7.2, "upper_mark_eV": -2.1}}, "shares_within_0.3_eV_of_the_valence_band_top_percent": {"U 5f": 88, "O 2p": 10, "the rest": 1}, "shares_within_0.3_eV_of_the_conduction_band_bottom_percent": {"U 5f": 92, "O 2p": 5, "U 6d": 1, "the rest": 2}, "shares_of_the_highest_filled_state_percent": {"U 5f": 87, "O 2p": 10, "U 6d": 1, "the rest": 1}, "shares_of_the_lowest_empty_state_percent": {"U 5f": 94, "O 2p": 2, "P 3p": 1, "U 6d": 1, "the rest": 2}, "other_spins_edge_below_the_valence_band_top_eV": 1.52, "other_spins_edge_above_the_conduction_band_bottom_eV": 1.01, "top_and_bottom_have_opposite_spins": false}, "structure": {"cell": {"a": 13.954, "b": 6.97, "c": 6.156}, "sites": [["Ca", "4c", 0.1193, 0.25, 0.1063], ["U", "4c", 0.3727, 0.25, 0.8713], ["P", "4c", 0.1287, 0.25, 0.6015], ["P", "4c", 0.3714, 0.25, 0.3711], ["O", "4c", 0.034, 0.25, 0.7302], ["O", "4c", 0.2099, 0.25, 0.7699], ["O", "4c", 0.2876, 0.25, 0.208], ["O", "4c", 0.4611, 0.25, 0.2254], ["O", "8d", 0.1329, 0.0733, 0.4512], ["O", "8d", 0.1295, 0.5775, 0.0285]], "relaxed_in": "r²SCAN+U (U = 1 eV on uranium)", "starting_structure": "a measured one from the Crystallography Open Database"}, "ground_state": {"method": "r²SCAN+U", "program": "dft", "energy_above_hull_meV_per_atom": 0, "magnetic_order": "ferromagnetic", "kind_of_order_is_decided_in_this_method": false}, "notes_on_the_results": {"notes": ["The remaining notes are on the crystal's structure and ground state.", "Learned potentials relaxed some other structures of this formula and put them higher, and DFT didn't calculate them, so one may still be lower.", "The magnetic order is undecided, since the lowest states are too close to rank with confidence.", "The electrons with a U may settle in several states, and this is the lowest that a search found in this cell.", "The ground state's band edges weren't searched for again with spin–orbit coupling, so its gap with that may be too wide."]}, "run_times": {"this_property": ["r²SCAN+U single point with density of states, 2 runs (48 atoms, 48 k-points, 288-point k-mesh for the density of states, spin-polarised): 6.1 to 6.3 min each on 16 vCPUs (AMD EPYC).", "Of these, the runs added for the analysis of the shells (methods run: r²SCAN+U) used 97 vCPU-minutes.", "Of these, the runs added for the analysis of the band edges (methods run: r²SCAN+U) used 1.7 vCPU-hours.", "A calculation may also rest on runs that weren't added for it."]}}